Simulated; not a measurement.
{"formula": "La7Ir2Te2", "space_group": "Imm2", "property": "plasma frequency and Fermi velocity", "method": {"name": "r²SCAN", "program": "The DFT code and BoltzTraP2 26.3.1", "known_error": "In our tests on 28 metals, its plasma frequencies missed the measured ones by 13% in the median and were mostly too high, most of all in the magnets Fe and FeSn, at 1.7 and 2.6 times the measured."}, "notes": ["BoltzTraP2 interpolated the bands from 744 irreducible k-points. The sums over the Fermi surface are at 300 K, without spin–orbit coupling. The plasma frequency is Drude's, unscreened. All electrons are taken to have one mean free path λ, which isn't calculated. Correlations that make electrons heavier are left out.", "These are the figures of the magnetic order that is given, and can change much with that order."], "caution": "The crystal's structure or ground state is in some doubt; see the notes after the results.", "values": {"plasma_frequency_eV": 1.28, "rms_fermi_velocity_1e5_m_per_s": 1.81, "resistivity_times_mean_free_path_1e-16_ohm_m2": 60.5, "lowest_plasma_frequency_eV": 0.86, "highest_plasma_frequency_eV": 1.66, "resistivity_times_mean_free_path_along_best_axis_1e-16_ohm_m2": 40.5, "resistivity_times_mean_free_path_along_worst_axis_1e-16_ohm_m2": 112, "spin_polarisation_of_current_percent": 30}, "structure": {"cell": {"a": 4.115, "b": 16.745, "c": 10.104}, "sites": [["La", "2a", 0, 0, 0], ["La", "4d", 0, 0.1317, 0.4102], ["La", "4d", 0, 0.3165, 0.6091], ["La", "4d", 0, 0.354, 0.2674], ["Ir", "4d", 0, 0.2418, 0.9057], ["Te", "2a", 0, 0, 0.6621], ["Te", "2b", 0, 0.5, 0.7568]], "relaxed_in": "r²SCAN", "starting_structure": "a calculated one from the Open Quantum Materials Database"}, "ground_state": {"method": "r²SCAN", "program": "dft", "energy_above_hull_meV_per_atom": 57, "magnetic_order": "ferromagnetic", "kind_of_order_is_decided_in_this_method": false}, "notes_on_the_results": {"notes": ["The plasma frequency is 1.66 eV along a, 1.21 along c and 0.86 along b, with a root mean square of 1.28.", "The resistivity times λ is 40.5 × 10⁻¹⁶ Ω m² along a, 62.6 along c and 112 along b, with a harmonic mean of 60.5.", "The mean plasma frequency is 1.04 eV for the majority spin and 0.76 eV for the minority spin, which add in squares. In these sums the two spins have 0.38 and 0.23 states per eV and atom, with root-mean-square velocities of 1.86 and 1.73 × 10⁵ m/s. With one relaxation time, the current's spin polarisation is 30%, in favour of the majority spin.", "The remaining notes are on the crystal's structure and ground state.", "The magnetic order is undecided, since no order with opposed spins was tried. DFT often gives a metal weak moments that the real one lacks, so this one's may not be real."]}, "run_times": {"this_property": ["r²SCAN single point with band energies, 8 runs (11 atoms, 288 k-points, spin-polarised): from 1.8 min (bands at 44 k-points) to 3.8 min (bands at 320 k-points) on 16 vCPUs (AMD EPYC), summing to 24 min.", "BoltzTraP2, band interpolation and Boltzmann transport, 4 runs (11 atoms): from 5 s (16 bands, 44 irreducible k-points) to 6 s (17 bands, 744 irreducible k-points) on 4 vCPUs (AMD EPYC), summing to 22 s.", "Together these used 6.3 vCPU-hours."]}}